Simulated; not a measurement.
{"formula": "AgPN2", "space_group": "I-42d", "property": "band gap under pressure", "method": {"name": "r²SCAN, from cells of slightly less and more volume with the shape and atoms relaxed, at 0 K", "program": "dft", "known_error": "In our tests of r²SCAN on nine mostly stiff crystals without moments, the gap's dE/d ln V was on average 1.0 eV from the measured one and its dE/dP 7 meV per GPa, though a soft crystal's error per GPa can be many times that."}, "notes": ["The remaining notes are on the crystal's structure and ground state.", "The gap in r²SCAN is typically 20 to 30% too narrow, by our tests."], "structure": {"cell": {"a": 4.868, "c": 7.447}, "sites": [["Ag", "4a", 0, 0, 0], ["P", "4b", 0, 0, 0.5], ["N", "8d", 0.3785, 0.25, 0.125]], "relaxed_in": "r²SCAN", "starting_structure": "a calculated one from the Alexandria database"}, "values": {"gap_slope_with_pressure_meV_per_GPa": 20.9, "gap_slope_with_log_volume_eV": -4.14, "least_direct_gap_slope_with_log_volume_eV": -4.73, "hydrostatic_bulk_modulus_GPa": 198}, "ground_state": {"method": "r²SCAN", "program": "dft", "energy_above_hull_meV_per_atom": 114, "band_gap_eV": 2.36, "magnetic_order": "none"}, "notes_on_the_results": {"notes": ["With 2% less and more volume (steps of 0.02 in ln V), and the shape and atoms relaxed, the pressure changes by +4.14 and −3.79 GPa, which is a bulk modulus of 198 GPa. Each 1% of volume changes a by 0.35% and c by 0.31%.", "The r²SCAN gap changes by +82 meV when squeezed and by −83 meV when stretched, so dE/d ln V is −4.14 eV and dE/dP is 20.9 meV per GPa.", "The least direct gap changes by +94 meV when squeezed and by −95 meV when stretched, so its dE/d ln V is −4.73 eV and its dE/dP is 23.9 meV per GPa."]}, "run_times": {"this_property": ["r²SCAN relaxation in a fixed cell, 5 runs (8 atoms, 432 k-points): from 12 s (1 step) to 33 s (3 steps) on 4 vCPUs (AMD EPYC), summing to 95 s.", "r²SCAN single point with band energies, 3 runs (8 atoms, 5×5×5 k-mesh, bands at 44 k-points): 6 to 8 s each on 4 vCPUs (AMD EPYC), summing to 21 s.", "Together these used 7.7 vCPU-minutes."]}}